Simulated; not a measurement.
{"formula": "CaAu10Sn", "space_group": "Pmmm", "property": "optical response and colour of a metal", "method": {"name": "r²SCAN", "program": "dft", "known_error": "In our tests on 21 metals, its reflectance near 633 nm missed the measured one by 4 percentage points in the median, but by 19 to 28 in copper, TiN and AuAl₂, and in an earlier test by 38 in VN."}, "notes": ["The spectrum is that of independent particles, without local fields or spin–orbit coupling. The free electrons' damping isn't calculated, but taken as 0.1 eV. The transitions between bands are smeared by 0.1 eV, and their lifetimes, which would smooth peaks and dips, are left out.", "A reflectance is a flat surface's at normal incidence, and the colour is that of its mirror reflection in daylight. They and ε are means over polarisations. The film is free-standing and has that mean ε, and the sunlight is AM1.5G. The sphere is far smaller than the wavelength, and a value for a range is a mean over photon energy.", "r²SCAN puts the filled d bands of Au too high, so any transitions from them begin too low, in a true metal by some tenths of an eV.", "The lowest plasmon is taken as the first energy at which ε₁ rises through zero with an ε₂ under 2, or under 5 if that zero is sharp."], "structure": {"cell": {"a": 4.656, "b": 5.589, "c": 9.522}, "sites": [["Ca", "1a", 0, 0, 0], ["Au", "1d", 0.5, 0, 0.5], ["Au", "1f", 0.5, 0.5, 0], ["Au", "2q", 0, 0, 0.3358], ["Au", "2r", 0, 0.5, 0.1735], ["Au", "4v", 0.5, 0.2453, 0.2444], ["Sn", "1g", 0, 0.5, 0.5]], "relaxed_in": "r²SCAN", "starting_structure": "a calculated one from the Alexandria database"}, "values": {"unscreened_plasma_energy_of_free_electrons_eV": 4.76, "least_unscreened_plasma_energy_over_polarisations_eV": 4.06, "polarisation_of_plasmon_and_onset": "along a", "lowest_plasmon_eV": null, "interband_onset_eV": null, "reflectance_percent": {"450 nm": 51, "550 nm": 56, "633 nm": 65, "650 nm": 67}, "permittivity_at_633_nm": {"ε1": -8.9, "ε2": 12}, "interband_ε2": {"0.5 eV": 89, "0.75 eV": 67, "1 eV": 40, "1.25 eV": 30, "1.5 eV": 19, "2 eV": 11, "3 eV": 9.4, "5 eV": 5.0}, "plasmonic_quality_−ε1/ε2_at_633_nm": 0.76, "colour_CIELAB": {"L*": 80, "a*": 3, "b*": 6, "C*": 7}, "sunlight_absorbed_by_an_opaque_piece_percent": 33, "daylight_through_a_10_nm_film_percent": 35, "width_of_hyperbolic_range_eV": 0.0, "absorption_of_a_small_sphere_in_water_um2_per_um3": {"400 to 700 nm": 24, "700 to 1350 nm": 4.1}, "mean_interband_ε2_from_800_to_2500_nm": 46}, "ground_state": {"method": "r²SCAN", "program": "dft", "energy_above_hull_meV_per_atom": 76, "magnetic_order": "none"}, "notes_on_the_results": {"notes": ["The free electrons' plasma energy is 4.76 eV (5.7 along a, 4.4 along b and 4.1 along c). The plasmon is given for light polarised along a, where the crystal conducts best. That polarisation's ε₁ first rises through zero at 6.15 eV, but with an ε₂ of 3.3 that is too damped to count as a plasmon. With such a loss a zero counts only if its width is under a fifth of its energy, and this one's width is 4.45 eV. That polarisation has no plasmon up to 22 eV.", "For light polarised along a, the ε₂ of the transitions between bands is already over 1 at 0.3 eV, the lowest energy that is looked at, so no onset is given.", "At 633 nm, depending on the polarisation, it reflects 69% along a, 64% along b and 62% along c, a contrast of 8 points by the unrounded values.", "The absorption of a small sphere of it in water has no strong, clear peak between 0.5 and 5 eV, but rises to 91 μm² per μm³ by 5 eV. The sphere's plasmon needs ε₁ near −3.5 and a small ε₂.", "From 6.16 eV to 7.94 eV, ε₁ is negative for one polarisation and positive for another. But to count as hyperbolic it has to be larger in size than ε₂ in both, and no such range is 0.05 eV wide. Within that stretch it comes nearest at 6.86 eV, where ε is 0.30 + 3.4i along a, −0.11 + 3.9i along b and −0.32 + 3.7i along c."]}, "run_times": {"this_property": ["r²SCAN single point with independent-particle optics (12 atoms, 252 k-points, 126-point k-mesh for the optics, 186 bands, k·p interpolation between the k-points): 83 s on 4 vCPUs (AMD EPYC)."]}}